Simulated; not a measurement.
{"formula": "Rb2MnCrS4", "space_group": "Fddd", "property": "phonon spectrum", "method": {"name": "harmonic phonons by finite displacements in r²SCAN+rVV10", "program": "The DFT code for the forces and phonopy 4.13 for the interpolation, with our own scripts for the force constants and sums", "known_error": "In our tests of r²SCAN on magnetic insulators, mostly with a U, the highest optical frequency at Γ, without any longitudinal shift, was typically 1% from the measured one and at worst 35% (17 crystals), and the entropy, which lacks the spins' part, up to 22% too low (4)."}, "notes": ["The force constants are from frozen waves at 6 distinct wavevectors, on a superlattice that is at least 11 Å across.", "Its magnetic state has less symmetry than its space group, as has any distortion that comes with it, which can split modes, and where it makes two kinds of one named point, the softer is listed.", "The LO–TO splitting is from Born charges and ε∞ found by perturbation theory with PBEsol+U, on the crystal as relaxed in PBEsol+U, with a U of 2.8 eV on Cr and 3.9 eV on Mn, so the longitudinal modes and the highest frequency are less sure than the rest.", "The optical frequencies at Γ are without the shift of the longitudinal modes.", "The sums over the modes are given whether or not the crystal survives to each temperature, and leave out anharmonicity, thermal expansion and the spins' part.", "An instability between the calculated wavevectors could be missed, as could a weak one to a uniform strain.", "The Debye temperature is that of a Debye spectrum with the same mean frequency, and can lie far from the usual one, which rests on the sound waves.", "The dispersion's lines are in the reciprocal axes of the conventional cell, and run from Γ up to the wave that doubles the primitive cell. A point with * is interpolated, which is least sure for the lowest branches, and can make a real mode imaginary. At ζ = 0 the longitudinal modes have their shift for that direction. The moments make some equivalent directions unlike. Each line is only one of those, and its indices don't say which.", "Wavevectors q are in the reciprocal axes of the conventional cell. After ≡ comes the shortest equivalent one.", "The remaining notes are on the crystal's structure and ground state.", "Without a U, the gap in r²SCAN+rVV10 of a compound with moments on an open d shell can be several times too narrow.", "r²SCAN+rVV10 can choose the wrong magnetic order, or give one to a crystal that really has none."], "caution": "The crystal's structure or ground state is in some doubt; see the notes after the results.", "values": {"has_imaginary_modes": false, "highest_frequency_cm-1": 462, "optical_frequencies_at_gamma_cm-1": [24, 36, 45, 55, 59, 61, 66, 76, 78, 81, 86, 87, 87, 88, 91, 94, 95, 111, 114, 124, 125, 153, 155, 159, 160, 161, 164, 200, 203, 271, 271, 271, 272, 275, 275, 303, 303, 377, 380, 425, 429, 432, 443, 445, 448], "highest_longitudinal_frequency_at_gamma_cm-1": 462, "frequencies_at_zone_boundary_cm-1": {"q = (0, 0, 1)": [16, 16, 27, 27, 44, 44, 46, 46, 62, 62, 75, 75, 84, 84, 88, 88, 95, 95, 95, 95, 117, 117, 125, 125, 153, 153, 161, 161, 162, 162, 202, 202, 271, 271, 272, 272, 275, 275, 303, 303, 378, 378, 428, 428, 444, 444, 446, 446], "q = (1, 0, 0) ≡ (0, 1, 1)": [33, 33, 46, 46, 52, 52, 56, 56, 63, 63, 66, 66, 77, 77, 88, 88, 96, 96, 97, 97, 113, 113, 126, 126, 151, 151, 156, 156, 164, 164, 203, 203, 271, 271, 271, 271, 276, 276, 304, 304, 377, 377, 425, 425, 445, 445, 453, 453], "q = (0, 1, 0)": [37, 37, 43, 43, 55, 56, 57, 57, 62, 62, 62, 62, 75, 75, 92, 92, 94, 94, 97, 97, 113, 113, 126, 126, 151, 151, 157, 157, 163, 163, 203, 203, 271, 271, 271, 271, 276, 276, 304, 304, 377, 377, 427, 427, 444, 444, 453, 453], "q = (1/2, 1/2, 1/2)": [39, 43, 47, 51, 55, 61, 61, 68, 69, 69, 73, 76, 79, 81, 83, 90, 90, 91, 96, 100, 106, 109, 145, 146, 147, 148, 156, 156, 170, 172, 173, 174, 272, 272, 276, 277, 293, 293, 314, 316, 376, 377, 431, 434, 435, 438, 450, 458]}, "dispersion_cm-1": {"(ζ, 0, 0)": {"ζ = 0": [0, 0, 0, 24, 36, 45, 55, 61, 61, 66, 76, 78, 82, 87, 87, 88, 90, 91, 94, 95, 111, 114, 124, 125, 153, 155, 159, 160, 161, 164, 203, 214, 271, 271, 271, 272, 275, 275, 303, 334, 377, 380, 425, 429, 432, 445, 448, 462], "ζ = 1/2*": [34, 42, 46, 52, 57, 60, 66, 69, 69, 70, 74, 77, 77, 78, 82, 84, 87, 95, 100, 102, 104, 108, 144, 146, 149, 149, 156, 156, 169, 171, 173, 176, 272, 272, 276, 277, 293, 293, 313, 317, 376, 378, 430, 431, 437, 442, 449, 457], "ζ = 1": [33, 33, 46, 46, 52, 52, 56, 56, 63, 63, 66, 66, 77, 77, 88, 88, 96, 96, 97, 97, 113, 113, 126, 126, 151, 151, 156, 156, 164, 164, 203, 203, 271, 271, 271, 271, 276, 276, 304, 304, 377, 377, 425, 425, 445, 445, 453, 453]}, "(0, ζ, 0)": {"ζ = 0": [0, 0, 0, 24, 36, 45, 55, 59, 61, 66, 76, 78, 81, 86, 87, 87, 88, 94, 95, 109, 111, 114, 125, 127, 153, 155, 160, 161, 161, 164, 200, 203, 271, 271, 271, 272, 275, 275, 303, 303, 377, 380, 429, 432, 443, 445, 447, 448], "ζ = 1/2*": [18, 27, 35, 38, 47, 47, 51, 57, 61, 62, 72, 73, 76, 86, 87, 91, 91, 92, 96, 104, 112, 113, 125, 127, 152, 152, 159, 159, 161, 164, 202, 203, 271, 271, 271, 271, 275, 276, 304, 304, 377, 379, 427, 434, 437, 447, 450, 451], "ζ = 1": [37, 37, 43, 43, 55, 56, 57, 57, 62, 62, 62, 62, 75, 75, 92, 92, 94, 94, 97, 97, 113, 113, 126, 126, 151, 151, 157, 157, 163, 163, 203, 203, 271, 271, 271, 271, 276, 276, 304, 304, 377, 377, 427, 427, 444, 444, 453, 453]}, "(0, 0, ζ)": {"ζ = 0": [0, 0, 0, 24, 36, 45, 55, 59, 61, 66, 76, 78, 81, 86, 87, 88, 91, 94, 95, 96, 114, 119, 124, 125, 153, 155, 159, 161, 162, 164, 200, 203, 271, 271, 271, 272, 275, 275, 303, 303, 377, 380, 425, 432, 443, 444, 445, 448], "ζ = 1/2*": [10, 10, 23, 25, 33, 44, 52, 60, 61, 62, 75, 76, 82, 86, 86, 90, 92, 94, 95, 96, 115, 119, 124, 125, 153, 154, 160, 161, 162, 164, 200, 203, 271, 271, 271, 272, 275, 275, 303, 303, 377, 379, 426, 431, 444, 444, 445, 448], "ζ = 1": [16, 16, 27, 27, 44, 44, 46, 46, 62, 62, 75, 75, 84, 84, 88, 88, 95, 95, 95, 95, 117, 117, 125, 125, 153, 153, 161, 161, 162, 162, 202, 202, 271, 271, 272, 272, 275, 275, 303, 303, 378, 378, 428, 428, 444, 444, 446, 446]}}, "density_of_states": {"bin_width_cm-1": 25, "percent_of_modes": [1, 9, 14, 17, 9, 3, 11, 2, 1, 0, 6, 7, 4, 0, 0, 4, 0, 9, 3]}, "mean_frequency_cm-1": 185, "mean_frequency_by_element_cm-1": {"Rb": 69, "Mn": 174, "Cr": 275, "S": 223}, "debye_temperature_of_the_mean_frequency_K": 355, "widest_gap_cm-1": 57, "branch_groups": [{"branches": 32, "range_cm-1": [0, 214], "kinetic_energy_percent": {"S": 41, "Rb": 37, "Mn": 12}}, {"branches": 6, "range_cm-1": [271, 293], "kinetic_energy_percent": {"S": 76, "Mn": 20}}, {"branches": 2, "range_cm-1": [303, 334], "kinetic_energy_percent": {"S": 63, "Mn": 32}}, {"branches": 2, "range_cm-1": [375, 380], "kinetic_energy_percent": {"S": 99}}, {"branches": 6, "range_cm-1": [425, 462], "kinetic_energy_percent": {"S": 52, "Cr": 46}}], "zero_point_energy_meV_per_atom": 34.4, "vibrational_free_energy_meV_per_atom": {"50 K": 33, "100 K": 28, "200 K": 6, "298 K": -27, "600 K": -168, "1000 K": -413}, "vibrational_entropy_J_per_K_mol_atoms": {"50 K": 6.0, "100 K": 14.6, "200 K": 27.2, "298 K": 35.9, "600 K": 52.5, "1000 K": 65.1}, "isochoric_heat_capacity_J_per_K_mol_atoms": {"50 K": 9.3, "100 K": 15.3, "200 K": 20.8, "298 K": 22.8, "600 K": 24.3, "1000 K": 24.7}, "isochoric_specific_heat_at_298_K_J_per_g_K": 0.448, "mean_on_site_force_constant_N_per_m": {"Rb": 27, "Mn": 132, "Cr": 311, "S": 124}, "rms_displacement_along_one_axis_at_298_K_Å": {"Rb": 0.165, "Mn": 0.137, "Cr": 0.119, "S": 0.143}, "rms_displacement_along_one_axis_at_0_K_Å": {"Rb": 0.057, "Mn": 0.053, "Cr": 0.047, "S": 0.061}, "rms_displacement_by_axis_at_298_K_Å": {"Rb": {"a": 0.179, "b": 0.164, "c": 0.151}, "Mn": {"a": 0.101, "b": 0.139, "c": 0.163}, "Cr": {"a": 0.098, "b": 0.125, "c": 0.131}, "S": {"a": 0.122, "b": 0.152, "c": 0.153}}}, "structure": {"origin_choice": 2, "cell": {"a": 5.649, "b": 13.296, "c": 23.068}, "sites": [["Rb", "16g", 0.125, 0.125, 0.446], ["Mn", "8a", 0.125, 0.125, 0.125], ["Cr", "8b", 0.125, 0.125, 0.625], ["S", "32h", 0.1002, 0.2795, 0.9287]], "relaxed_in": "r²SCAN+rVV10", "starting_structure": "a calculated one from the Alexandria database"}, "ground_state": {"method": "r²SCAN+rVV10", "program": "dft", "energy_above_hull_meV_per_atom": 49, "magnetic_order": "antiferromagnetic", "kind_of_order_is_decided_in_this_method": false}, "notes_on_the_results": {"notes": ["The zone's boundary is listed only where a wave doubles the cell. The softest mode there has 42% of its kinetic energy on Rb, 32% on S, 13% on Mn and 13% on Cr.", "The forces are those of its calculated antiferromagnetic order at 0 K.", "The remaining notes are on the crystal's structure and ground state.", "The magnetic order is undecided, since the lowest states are too close to rank with confidence."]}, "run_times": {"this_property": ["r²SCAN+rVV10 single point, 115 runs (spin-polarised): from 44 s (32 atoms, 96 k-points) to 12 min (64 atoms, 48 k-points) on 16 vCPUs, summing to 7.7 h.", "PBEsol+U single point, 2 runs (32 atoms, 10 k-points, spin-polarised): 29 to 56 s each on 4 vCPUs (Intel Xeon).", "PBEsol+U single point, 2 runs (32 atoms, spin-polarised): 41 s (64 k-points) and 44 s (63 k-points) on 16 vCPUs (Intel Xeon).", "PBEsol+U search for the lowest filling of the orbitals (32 atoms, 6 k-points, spin-polarised, light settings): 4.7 min on 4 vCPUs (Intel Xeon).", "PBEsol+U relaxation (32 atoms, 24 k-points, spin-polarised, 6 steps): 38 s on 16 vCPUs (Intel Xeon).", "PBEsol+U single point with band energies, 2 runs (32 atoms, 63 k-points, spin-polarised): 74 s (bands at 20 k-points) and 87 s (bands at 76 k-points) on 16 vCPUs (Intel Xeon).", "PBEsol+U DFPT permittivity and Born charges with their ground state (32 atoms, 36 k-points, further k-points of its own for the field's response, spin-polarised): 4.3 min on 16 vCPUs (Intel Xeon).", "phonopy, phonon spectrum and thermal properties from given force constants (16 atoms): 5 s on 4 vCPUs (AMD EPYC).", "phonopy, phonon density of states from given force constants (16 atoms): 3 s on 4 vCPUs (AMD EPYC).", "phonopy, phonon dispersion from given force constants (16 atoms): 2 s on 4 vCPUs (AMD EPYC).", "Together these used 125 vCPU-hours."]}}